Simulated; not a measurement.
{"formula": "BaZrO3", "space_group": "Pm-3m", "property": "point defect", "of": {"defect": "Nb on Zr's site"}, "method": {"name": "DD-RSH-CAM supercell at one k-point, with the atoms held where r²SCAN left them after a search in PBEsol, and corrected for its size", "program": "VASP 6.6.1, with our DFT code for the band gap and the permittivities, and pydefect 0.10.1 for the correction", "known_error": "Seventeen donors' levels were 0.19 eV from measured ones on average, but the six deeper than 0.1 eV were 0.4 off and the worst 1.7."}, "notes": ["Each charge's spin was chosen in PBEsol, at a k-point that splits degenerate levels, so a higher one may be the true one. Only the nearest neighbours are listed, so longer bonds may be left out.", "The remaining notes are on the crystal's structure and ground state.", "The gap in r²SCAN is typically 20 to 30% too narrow, by our tests."], "caution": "Some of these results are doubtful; see the notes after them.", "values": {"host_band_gap_eV": 5.82, "stable_charges": [1, 0, -1, -2], "transition_levels": [{"charges": "+1/0", "above_valence_band_eV": 4.45, "below_conduction_band_eV": 1.37}, {"charges": "0/-1", "above_valence_band_eV": 4.99, "below_conduction_band_eV": 0.83}, {"charges": "-1/-2", "above_valence_band_eV": 5.54, "below_conduction_band_eV": 0.28}]}, "structure": {"cell": {"a": 4.205}, "sites": [["Ba", "1a", 0, 0, 0], ["Zr", "1b", 0.5, 0.5, 0.5], ["O", "3c", 0, 0.5, 0.5]], "relaxed_in": "r²SCAN", "starting_structure": "a measured one from the Crystallography Open Database"}, "ground_state": {"method": "r²SCAN", "program": "our DFT code", "energy_above_hull_meV_per_atom": 0, "magnetic_order": "none"}, "notes_on_the_results": {"notes": ["Charges from +1 to −3 were calculated, in a supercell of 60 atoms whose images lie 10.3 Å apart. There, at one mean-value k-point, away from Γ, VASP relaxed 16 defect structures with PBEsol, and then, with r²SCAN, the best at each charge that the defect held. A relaxation stops, often at its first step in the second functional, once it is predicted to gain under 4 meV more in the first or 8 meV in the second, and that gain is counted. One that runs out of steps may have up to 50 meV left. The size correction (after Kumagai and Oba) uses a static permittivity of 54.", "VASP then ran DD-RSH-CAM on five of the defect's structures and on the perfect cell, with the atoms held. Those are the states that were stable in r²SCAN or might become so, and the hybrid hasn't tested any other charge. The valence-band top is the perfect cell's highest level, moved by r²SCAN's step from its k-point to the true top, and the gap of 5.8 eV is DD-RSH-CAM's by our DFT code. DD-RSH-CAM's share of exact exchange falls from 100% at short range to 22% at long range, which is the inverse of the crystal's electronic permittivity, and is half way between at 0.3 Å. Where a band edge is made of d levels whose shell isn't full, DD-RSH-CAM's gap can be far too wide: by 1 to 3 eV in the monoxides from MnO to NiO (Liu et al., 2020, J. Phys.: Condens. Matter 32, 015502). In our tests it is 0.7 eV too wide in TiO₂, whose shell is empty, and in LiCoO₂, whose cobalt has no moment, it is 6.5 eV where HSE06 gives 4.2.", "As the Fermi level rises through the gap, the defect's charge goes from +1 to 0, then −1, then −2. (+1/0) lies 4.45 eV above the valence-band top and 1.37 eV below the conduction-band bottom. (0/−1) lies 4.99 eV above the valence-band top and 0.83 eV below the conduction-band bottom. (−1/−2) lies 5.54 eV above the valence-band top and 0.28 eV below the conduction-band bottom.", "Counting from the valence-band top, the study from r²SCAN's energies, in HSE06's gap of 4.7 eV, has (+1/0) at 3.72 eV; (0/−2) unsettled at 4.60 eV. That puts (+1/0) 0.97 eV below HSE06's conduction-band bottom. That study's energy at a charge of 0 isn't plain r²SCAN's, whose self-interaction tends to spread a carrier. The trapped electron's energy is taken from its orbital, as calculated in the same structure without that carrier.", "At a charge of +1, it has 6 O at 2.03 Å, where Zr had 6 O at 2.10 Å. At a charge of 0, with one unpaired electron and 86% of the atoms' spin on one Nb, it has 6 O at 2.03 to 2.11 Å, where Zr had 6 O at 2.10 Å. At a charge of −1, with two unpaired electrons and 87% of the atoms' spin on one Nb, it has 6 O at 2.11 to 2.15 Å, where Zr had 6 O at 2.10 Å. At a charge of −2, with three unpaired electrons and 74% of the atoms' spin on one Nb, it has 6 O at 2.16 Å, where Zr had 6 O at 2.10 Å.", "At a charge of −2, DD-RSH-CAM leaves a force of 0.9 eV/Å, net of any in the perfect cell, on an atom, so that state might gain up to some tenths of an eV by relaxing. With self-interaction taken out, the study in r²SCAN traps an electron 0.97 eV from the conduction-band bottom, at a charge of 0. Methods can differ by half an eV or more on such a carrier, even on one structure.", "Where Nb has a partly filled d or f shell, its levels are less sure, since its structures and spins are r²SCAN's, and a hybrid too can misplace such a shell. That near the conduction-band bottom, and at so high a charge, (−1/−2) may not lie in the gap at all, given the error of the correction for the cell's size."]}, "run_times": {"this_property": ["Our DFT code, r²SCAN DFPT permittivity and Born charges with their ground state (5 atoms, 128 k-points, 128-point k-mesh for the density and further k-points of its own for the field's response): 9 s on 4 vCPUs (Intel Xeon).", "Our DFT code, RPA@r²SCAN dielectric matrix at one q-point with its ground state (5 atoms, 2×2×2 k-mesh, 667 empty bands, 150 eV screening cutoff): 4 s on 4 vCPUs (AMD EPYC).", "Our DFT code, DD-RSH-CAM single point (5 atoms, 5×5×5 k-mesh): 9 s on 16 vCPUs (AMD EPYC).", "Our DFT code, DD-RSH-CAM's screened stand-in single point with band energies (5 atoms, 5×5×5 k-mesh, bands at 1 k-point): 11 s on 16 vCPUs (AMD EPYC).", "Our DFT code, r²SCAN single point (5 atoms, 128 k-points): 2 s on 4 vCPUs (AMD EPYC).", "Our DFT code, HSE06 single point with band energies (5 atoms, 5×5×5 k-mesh, bands at 1 k-point): 8 s on 16 vCPUs (AMD EPYC).", "Our DFT code, r²SCAN single point with band energies (5 atoms, 256 k-points, bands at 4 k-points): 4 s on 4 vCPUs (AMD EPYC).", "Our DFT code, r²SCAN DFPT Γ-point phonons, permittivity and Born charges with their ground state (5 atoms, 128 k-points, 128-point k-mesh for the density and further k-points of its own for the field's response): 17 s on 4 vCPUs (AMD EPYC).", "pydefect, finite-size charge corrections, 26 runs: 2 to 3 s each on 4 vCPUs (AMD EPYC), summing to 57 s.", "Its runs, timed or not, include those on the perfect crystal, and the semilocal search for the defect's structures."]}}